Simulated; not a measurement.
{"fragment": "COOH", "formula": "CHO2", "covered_by": "CH2CHCH2*, 3 in the cell, or 2.7 a nm²", "face": "Mo(321)", "about": "Part of a network of reactions for the thermal atomic layer deposition of Mo on itself. The slab was cut from the crystal at rev-vdW-DF2's lattice (a = 3.149 Å), and is 8.2 Å thick, with its lowest 45% of atoms held. It has narrow (110) terraces, between close-packed steps. In rev-vdW-DF2's tests of this slab with Cl, CO and an adatom, a finer k-mesh than the energies' moved an energy of adsorption by up to 0.02 eV (0.9%), a wider cell (where the site was the same) by 0.010 eV (0.5%), and more held layers by 0.007 eV (0.4%), where the percentages are of those energies' mean size.", "method": "Plane-wave PAW DFT in our DFT code. rev-vdW-DF2 made the structures and vibrations, from starts that learned potentials proposed, and r²SCAN+rVV10, optB88-vdW and RPBE are single points on those structures. optB88-vdW is close kin to rev-vdW-DF2, so their agreement shows little. RPBE has no dispersion, so it binds large fragments too weakly, to the slab and to each other. A star marks what is adsorbed. Energies are electronic, with no zero-point energy unless they say so. PET-MAD ran with D3 dispersion. The slab is Mo66, with its lowest 30 atoms held, in a cell of 1.11 nm² by 25 Å, with a dipole correction. Its k-mesh is 2×2 shifted for structures and 3×3 for energies, which are extrapolated from a Gaussian smearing of 0.2 eV. Each energy had a search for lower electronic states. rev-vdW-DF2's also tested for a magnet, and the other methods have spin only where it found one. In a bond or a structure the slab's atoms are marked (s) and the layer's (l), and z is from the slab's highest atom under the layer alone. Atoms count as bonded within 1.22 times the sum of their covalent radii plus 0.1 Å, and hollows of different stacking aren't told apart. Wavenumbers are with the slab held still, so by the reduced mass the stretch of a bond to one of its atoms is too low, by up to about half where that atom is much the lighter. The layer is held still too, so the stretch of a heavy atom's bond to one of its light atoms can be several times too low. The layer's copies are spectators, and whatever the equation names is added to them. Every structure has that same count, which stay whole on the slab but are arranged anew, and its energy is taken against the layer alone, as its own search arranged it, which needn't be the lowest way. What is added can squeeze the spectators into the rest of a small cell, which can cost more than on a wide face at this coverage. Only a metal atom that is added, bare or in a complex, may bond to spectators, and not if one of its ligands is their like. Any other bond to one counts as another species, and so as another step. Whether such a layer would form, or last at a process's temperature, isn't tested here.", "the_layer_alone_in_rev-vdW-DF2": {"copies_by_their_bonds": {"C to 1 Mo; C to 2 Mo; C to 3 Mo; H to 1 Mo (×2)": 3}}, "known_errors": ["Against 9 binding energies of H, O and small molecules on Ru, Rh and Ir, derived from measurements, the mean absolute error was 0.33 eV (29% of the mean size) in rev-vdW-DF2, 0.49 (43%) in r²SCAN+rVV10, 0.33 (29%) in optB88-vdW and 0.29 (25%) in RPBE. In rev-vdW-DF2, all of them were too strong. RPBE's error is mostly that of NH₃ and two alkanes, which it binds too weakly or not at all. In rev-vdW-DF2, 7 differences between them of over 0.2 eV (0.61 on average) were 25% off, and 100% had the right sign. So rev-vdW-DF2 missed our pass mark (0.2 eV and 25%, with differences under 50% off and 85% right in sign). Trends between faces are barely tested. No measured case had a halogen, a precursor or a large ligand, or was on Mo or a compound.", "That check is of clean faces. Among spectators only two values were checked, water's binding among O on Ru and CO's barrier to burning among O on Rh (with 0.44 of a layer, against the measured 0.5), and the mean absolute error was 0.18 eV (20% of the mean size) in rev-vdW-DF2, 0.33 (37%) in r²SCAN+rVV10, 0.18 (21%) in optB88-vdW and 0.27 (30%) in RPBE. These are too few for a pass.", "A lower arrangement may exist. A fragment that is no step's reactant has seldom had such a start.", "Of 161 random states and tops on covered faces, a search twice as long from another seed found one lower by over 0.1 eV for 29 (18%), by 1.12 eV at most, and only a higher one for 25. It found one for 1 of the 2 that had none.", "In 14 random cases with no spin in the narrower cells, VASP's r²SCAN+rVV10 gave the saddles' heights over their two ends within 0.008 eV of this program's on average (1.0% of their mean size), and 0.04 eV at worst."], "search": "The learned potential PET-MAD relaxed 68 starts, and then 32 changes to the lowest. Some were set aside, as it broke up (3 starts); it bonded to a spectator (3 starts); a spectator broke up (3 starts). Another learned potential relaxed the lowest again. DFT relaxed 5 of the proposed structures.", "reaction": "2 H2O(g) + CH4(g) → COOH* + 3.5 H2(g)", "its_energy_eV": {"covered": {"rev-vdW-DF2": 0.54, "r²SCAN+rVV10": 0.64, "optB88-vdW": 0.39, "RPBE": 1.66, "range": "1.27 eV, 157% of their mean size (0.25 eV without RPBE)", "signs": "agree"}, "clean": {"rev-vdW-DF2": 0.37, "r²SCAN+rVV10": 0.41, "optB88-vdW": 0.31, "RPBE": 1.22}}, "rise_from_the_clean_face_eV": {"rev-vdW-DF2": 0.17, "r²SCAN+rVV10": 0.22, "optB88-vdW": 0.07, "RPBE": 0.44, "range": "0.37 eV, 164% of their mean size (0.15 eV without RPBE)", "signs": "agree"}, "in_rev-vdW-DF2": {"bonded": "O to 2 Mo; C to 2 Mo; O to 1 Mo", "bonded_on_the_clean_face": "O to 2 Mo; C to 2 Mo", "bonds_to_the_slab_Å": {"O1–Mo(s)": [2.16, 2.29], "C2–Mo(s)": [2.07, 2.3], "O3–Mo(s)": [2.42]}, "own_bonds_Å": {"O1–C2": 1.34, "C2–O3": 1.43, "O3–H4": 0.98}, "bader_charge_e": -1.06, "bader_charges_e": {"O1": -1.12, "C2": 0.58, "O3": -1.08, "H4": 0.56}, "work_function_eV": {"the_layer_alone": 3.6, "with_it": 3.56}, "wavenumbers_cm-1": "131 199 245 287 328 384 447 612 873 1072 1208 3519", "to_the_nearest_spectators_Å": ["O1–C(l) 2.97", "H4–H(l) 3.00", "O1–C(l) 3.03"], "structure_Å": "O1 0.00 0.00 1.33; C2 0.12 1.04 0.50; O3 0.40 2.26 1.21; H4 1.00 2.04 1.96; Mo(s) -1.95 0.10 0.14; Mo(s) 0.29 -1.67 0.00; Mo(s) 0.23 0.88 -1.56; Mo(s) 1.19 3.34 -0.81; C(l) -2.84 -0.53 2.01; H(l) 3.72 3.03 2.77; C(l) 1.10 -2.76 1.91"}, "run_times": ["a search for a fragment's layers with the learned potential PET-MAD (162 atoms): 6,556 s on 16 vCPUs (AMD EPYC).", "anneals by molecular dynamics, and relaxations with a learned potential, and not DFT (90 atoms): 117 s on one shared H100.", "relaxations with a learned potential, and not DFT, 2 runs (90 to 94 atoms): 1 to 2 s each on one shared H100.", "rev-vdW-DF2 relaxation of a slab in our DFT code, 9 runs (90 to 94 atoms): 96 to 466 s each on 16 vCPUs (AMD EPYC, Intel Xeon).", "rev-vdW-DF2 single point on a slab in our DFT code, with a search for lower electronic states, 5 runs (90 to 94 atoms): 73 to 850 s each on 16 vCPUs (AMD EPYC, Intel Xeon).", "a search for a fragment's poses with the learned potential PET-MAD (70 atoms): 281 s on 16 vCPUs (AMD EPYC).", "a search for a fragment's poses among spectators with the learned potential PET-MAD (94 atoms): 294 s on 16 vCPUs (AMD EPYC).", "r²SCAN+rVV10 single point on a slab in our DFT code, with a search for lower electronic states, 2 runs (90 to 94 atoms): 221 to 434 s each on 16 vCPUs (Intel Xeon).", "optB88-vdW single point on a slab in our DFT code, with a search for lower electronic states, 2 runs (90 to 94 atoms): 55 to 80 s each on 16 vCPUs (AMD EPYC, Intel Xeon).", "RPBE single point on a slab in our DFT code, with a search for lower electronic states, 2 runs (90 to 94 atoms): 47 to 147 s each on 16 vCPUs (AMD EPYC, Intel Xeon).", "rev-vdW-DF2 force constants of an adsorbate by finite differences in our DFT code (94 atoms): 934 s on 16 vCPUs (Intel Xeon)."]}